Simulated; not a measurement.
{"formula": "FeSe", "space_group": "P4/nmm", "property": "quasiparticle band gap", "method": {"name": "G₀W₀ from r²SCAN+U, without phonons or spin–orbit coupling", "program": "VASP 6.6.1", "known_error": "We have no test of this start against measurement, and in our tests on 16 magnetic insulators of 3d metals, G₀W₀ from r²SCAN missed the measured gap, mostly an optical one, by 0.35 eV on average and by 1.1 at worst, and was usually too narrow, but in one more, which r²SCAN leaves nearly without a gap, it was 2.3 eV too narrow."}, "notes": ["The remaining notes are on the crystal's structure and ground state.", "In square sheets of Fe in tetrahedra, r²SCAN gives moments that are too large, and often a gap. Real crystals with such sheets are mostly metals, with smaller moments or, as in FeSe and LiFeAs, no magnetic order.", "r²SCAN+rVV10 can choose the wrong magnetic order, or give one to a crystal that really has none."], "caution": "The crystal's structure or ground state is in some doubt; see the notes after the results.", "structure": {"origin_choice": 2, "cell": {"a": 3.91, "c": 5.496}, "sites": [["Fe", "2a", 0.75, 0.25, 0], ["Se", "2c", 0.25, 0.25, 0.2609]], "relaxed_in": "r²SCAN+rVV10", "starting_structure": "a measured one from the Crystallography Open Database"}, "values": {"band_gap_eV": null}, "ground_state": {"method": "r²SCAN+rVV10", "program": "our DFT code", "energy_above_hull_meV_per_atom": 0, "band_gap_eV": 0.62, "magnetic_order": "antiferromagnetic"}, "notes_on_the_results": {"notes": ["G₀W₀ gives no result. VASP's gap in r²SCAN, on its k-mesh, is 0.01 eV where the ground state's is 0.65, so its run settled in another state. On 8 k-points and with the smallest basis, G₀W₀'s gap is 1.20 eV, which isn't counted.", "The remaining notes are on the crystal's structure and ground state.", "Its volume ends 7% larger than in the measured structure from which it began, which is beyond the usual error.", "Only estimates put some other structures of this formula higher, so one may still be lower. They rest partly on a stored DFT result in our DFT code's r²SCAN, shifted by a fit to the scale of our DFT code's r²SCAN+rVV10, and partly on structures that a learned potential relaxed, and DFT didn't.", "In its magnetic order, a distortion strains the crystal by up to 2.6%, which is averaged out in the structure that is given."]}, "run_times": {"this_property": ["Our DFT code, r²SCAN+rVV10 single point with band energies (8 atoms, 245 k-points, bands at 6 k-points, spin-polarised): 7 s on 16 vCPUs (Intel Xeon)."]}}